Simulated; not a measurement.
{"formula": "Sr2PdZnGa2", "space_group": "Ibam", "property": "Bader charges", "method": {"name": "r²SCAN, with Bader's analysis of the density", "program": "our DFT code", "known_error": "In our tests on over 100 crystals, our DFT code's and VASP's mean charges of an element differed by 0.01 e in the median, and by about 0.3 e at most, in perchlorates, where our DFT code's match a calculation with all the electrons."}, "notes": ["A Bader charge is not an oxidation state: in a salt it's usually smaller, and in an alloy it also counts how the atoms share the space.", "Our own script averages the atoms' charges, and gives any maximum of the density on a bond between two like atoms of a non-metal or metalloid to those atoms.", "Electrons between the atoms, as in an electride, count as an atom's unless the density has a maximum there."], "values": {"mean_charges_e": {"Sr": 1.29, "Pd": -0.86, "Zn": -0.31, "Ga": -0.71}, "mean_basin_volumes_Å3": {"Sr": 22.4, "Pd": 22.7, "Zn": 18.9, "Ga": 30.1}}, "structure": {"cell": {"a": 6.32, "b": 14.581, "c": 6.368}, "sites": [["Sr", "8j", 0.2485, 0.3399, 0], ["Pd", "4a", 0, 0, 0.25], ["Zn", "4b", 0.5, 0, 0.25], ["Ga", "8j", 0.247, 0.091, 0]], "relaxed_in": "r²SCAN", "starting_structure": "a calculated one from the Alexandria database"}, "ground_state": {"method": "r²SCAN", "program": "our DFT code", "energy_above_hull_meV_per_atom": 63, "magnetic_order": "none"}, "run_times": {"this_property": ["Our DFT code, r²SCAN single point with Bader charges (12 atoms, 320 k-points): 23 s on 16 vCPUs (AMD EPYC)."]}}